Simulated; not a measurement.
{"title": "Selective deposition: binding and first reactions of aniline on θ-TaN(0001), with a full layer of NH in the places of the next N", "series": [{"series": "Selective deposition: aniline on each surface", "what_changes": "the surface"}, {"series": "Selective deposition: each inhibitor on θ-TaN(0001), with a full layer of NH in the places of the next N", "what_changes": "the inhibitor"}], "method": {"slab": "The slab was cut from the bulk crystal, with 7 atomic layers, and Ta outermost on both sides. The lowest 3 are held at the bulk's places. For this record DFT relaxed all but the 36 held atoms of the slab's 108 (Ta₄₈N₄₈H₁₂), in a periodic cell of 10.15 by 10.15 Å at 120° (0.89 nm²) that is 32.5 Å high.", "dft": "Plane-wave PAW DFT, with a cutoff of 510 eV (around which the plane waves fade out), a 3×3 mesh of k-points shifted from Γ by 0.5 and 0.5 of a step, Gaussian smearing of 0.2 eV and a dipole correction. Each gas is one molecule in a box, at the same cutoff. Structures were converged on r²SCAN+rVV10's own forces, to 0.03 eV/Å unless a doubt says otherwise, by our optimiser, in which a learned potential only chooses the next point. Each energy is then a single point with a search for lower electronic states, magnetic ones included. The values in optB88-vdW, rev-vdW-DF2 and RPBE are such single points on r²SCAN+rVV10's structures, and not those methods' own minima or saddles. RPBE has no dispersion term, so can put a state that dispersion binds, as it does a large adsorbed molecule, far too high.", "search_for_poses": "Poses of the whole molecule were proposed by the learned potential PET-MAD-S 1.6.0 and another learned potential, from 240 starts and by brief heating. DFT relaxed 6 of the lowest. The bound state is the lowest that stayed whole, of those and of the reactions' own starts, and a lower one may exist.", "search_for_reactions": "None of the sorts of reaction that we search suits this molecule and face, so only its binding was calculated. That doesn't show that it can't react.", "states": "All of these are r²SCAN+rVV10's, unless a key names another method. An atom's number is its place in the cell, and a bonded neighbour is any atom within about 1.3 times the sum of the covalent radii, which at a saddle can be a mere contact. An imaginary wavenumber is from DFT's curvature along a direction that the optimiser's model gave, so its size is a lower limit. Atoms' moments are Hirshfeld's. Where a molecule has no bound empty level, its LUMO is a state of its box. The dipole is the whole cell's, and is positive where its positive end is on top. Positions are those of the molecule and the atoms that hold it, with the vacuum along +z."}, "known_errors": ["This method's transition states missed our check against measurements: r²SCAN+rVV10 put 18 of 19, mostly of small molecules on silicon and metals, lower against the gas than experiments do, and was off by 0.38 eV on average (76% of their mean size, or 3.7 decades in a rate at 250 °C), and rev-vdW-DF2 by 0.30 eV (59%). A second check judged r²SCAN+rVV10's mean errors by pass marks that we fixed beforehand. Its measurements are mostly of small molecules, and its desorptions mostly of weakly bound ones, near 200 K. The 55 free-energy barriers to desorption from metals were 22% off, mostly too high, which passes, but is no better than guessing one value for all (rev-vdW-DF2 was 30% off, mostly too low, and misses). Without Au and Ag r²SCAN+rVV10's error is 32%, which would miss. The 31 on bare oxides and graphite were 18% off, which passes (rev-vdW-DF2 was 29% off, and misses). The 20 prefactors of desorption were 1.5 decades off, mostly too high, which only just passes, but is no better than guessing one value for all. The 16 free-energy barriers to a first reaction on metals were 26% off, mostly too low, which misses (rev-vdW-DF2 was 26% off, mostly too low, and misses). The 14 free-energy barriers to a layer's decomposition on metals were 51% off, mostly too high, which misses, and is no better than guessing one value for all (rev-vdW-DF2 was 50% off, and misses). The worst was four times too high, in a perfect layer that left its fragments no free site, and 3 more layers gave no value. The 10 chances that a precursor reacts at a collision were 4.2 decades off, too high in 8, which misses, and is no better than guessing one value for all (rev-vdW-DF2 was 4.0 decades off, too high in 8, and misses). About half of those references are our estimates from the dose that saturates a face, whereas the calculation is for its best site. The 12 chances that H₂ or CH₄ reacts at a collision with a metal were 1.6 decades off, too high in 12, which passes (rev-vdW-DF2 was 1.0 decades off, too high in 10, and passes). The 43 full layers' densities were 27% off, which misses. On metals the outcome was right for 42 of 43 molecules that react on heating, and 18 of 27 that leave whole, which misses. Another 5 of its slowest cases hadn't ended. No rate was checked for a precursor of Mo, Ru or Hf, on a native oxide, or for any precursor on a layer.", "In r²SCAN+rVV10, 39 bound states moved by 0.02 eV on average (1% of the binding), and by 0.2 eV at most. The tops of 34 fastest reactions moved by 0.11 eV (11% of the barrier): four were lower by 0.1 to 0.5 eV, and three were higher, the worst by 0.8 and 1.2 eV. Once a slower reaction's top fell by 0.5 eV, which made it the fastest. Both searches share their potentials and their rules for sites, so they can miss the same path.", "Outside the rates, energies are electronic ones, extrapolated to no smearing, with no zero-point, thermal or entropy terms and no spin–orbit coupling. They hold for this slab and coverage, and the slab's size wasn't varied for this case.", "The face is one ideal slab, without steps, defects or impurities other than any that its description names, and it carries one such molecule in each cell.", "These are calculated steps on ideal slabs, and no forecast of whether or where a film grows, even where the methods agree. A rule that we built on such steps called 22 of 50 published cases of selective deposition rightly (44%), where always saying “no selectivity” gets 25."], "doubts": ["Some of these results are doubtful; see the notes after them."], "binding": {"value": {"quantity": "adsorption energy, which is negative where it binds. With its sign turned it's the barrier to desorption, if none lies in the way of adsorption", "eV": {"r²SCAN+rVV10": -0.62, "optB88-vdW": -0.66, "rev-vdW-DF2": -0.5, "RPBE": 0.34}, "agreement": "The slab's 3 methods with dispersion agree on the sign, and span 0.16 eV, or 26% of r²SCAN+rVV10's value. RPBE, without dispersion, has the opposite sign to r²SCAN+rVV10."}, "relaxed_poses_above_the_lowest_in_r²SCAN+rVV10_eV": "0.00, 0.00, 0.03, 0.04, 0.04, 0.04. These are the relaxations' own energies, before any search for a lower magnetic state.", "held_by": "no bond or hydrogen bond, going by distances", "shortest_distances_Å": {"its C to the face's H": 2.62}, "states": {"the surface alone": {"bonded_neighbours_Å": {"H104": "N103 1.01", "H108": "N107 1.01"}, "bader_charges_e": {"H104": 0.35, "H108": 0.35}, "moments_muB": {"cell": 0.34, "H104": 0.0, "H108": 0.0}, "work_function_eV": 2.92, "cell's_moment_by_method_muB": {"r²SCAN+rVV10": 0.3, "rev-vdW-DF2": 0.0, "optB88-vdW": 0.0, "RPBE": 0.0}, "dipole_e_Å": 1.13}, "the free molecule": {"bonded_neighbours_Å": {"N109": "H116 1.01, H117 1.01, C110 1.39", "C113": "H120 1.08, C114 1.39, C112 1.39", "H116": "N109 1.01"}, "bader_charges_e": {"N109": -1.15, "C113": -0.02, "H116": 0.39}, "homo_lumo_gap_eV": {"r²SCAN+rVV10": 4.29}}, "the bound molecule": {"bonded_neighbours_Å": {"H104": "N103 1.01", "H108": "N107 1.01", "N109": "H117 1.01, H116 1.01, C110 1.39", "C113": "H120 1.08, C112 1.39, C114 1.39", "H116": "N109 1.01"}, "bader_charges_e": {"H104": 0.35, "H108": 0.38, "N109": -1.15, "C113": -0.02, "H116": 0.39, "sum over the atoms from the gas": 0.01}, "moments_muB": {"cell": 0.26, "H104": 0.0, "H108": 0.0, "N109": 0.0, "C113": 0.0, "H116": 0.0}, "work_function_eV": 3.3, "dipole_e_Å": 0.95}}, "vibrations": {"method": "r²SCAN+rVV10, harmonic, with imaginary wavenumbers written as negative", "moving_atoms": "C6H7N", "zero_point_energy_less_the_reactants_eV": 0.01, "wavenumbers_per_cm": [3619, 3522, 3178, 3158, 3153, 3135, 3134, 1654, 1637, 1616, 1526, 1497, 1377, 1363, 1307, 1197, 1175, 1143, 1073, 1047, 1013, 985, 968, 882, 836, 828, 765, 712, 633, 631, 535, 510, 419, 395, 293, 233, 79, 73, 68, 37, 24, 20]}, "positions_Å": "N103 -4.23 4.38 15.86; H104 -4.17 4.31 16.87; N107 -1.69 2.93 15.86; H108 -1.69 2.92 16.87; N109 -3.31 5.71 19.03; C110 -2.62 4.51 19.09; C111 -1.22 4.49 19.15; C112 -0.53 3.30 19.25; C113 -1.21 2.08 19.30; C114 -2.60 2.09 19.25; C115 -3.30 3.29 19.15; H116 -4.24 5.64 18.63; H117 -2.80 6.48 18.63; H118 -0.68 5.43 19.11; H119 0.56 3.31 19.29; H120 -0.67 1.15 19.38; H121 -3.15 1.16 19.29; H122 -4.39 3.28 19.11"}, "notes_on_the_binding": ["In optB88-vdW the atoms' moments differ much from r²SCAN+rVV10's in the surface alone and the bound molecule.", "In rev-vdW-DF2 the atoms' moments differ much from r²SCAN+rVV10's in the surface alone and the bound molecule.", "In RPBE the atoms' moments differ much from r²SCAN+rVV10's in the surface alone and the bound molecule."], "rates": {"about": "Rates are by transition-state theory, from each named method's energies on r²SCAN+rVV10's structures, with a value for each temperature. The spread is the range of the methods' logarithms. rev-vdW-DF2 and optB88-vdW are close kin, so their agreement shows little. Gases are ideal, with their translation, rigid rotation, symmetry number and spin. Calculated vibrations are r²SCAN+rVV10's harmonic ones, of the whole molecule and of the surface's light atoms that it engages. A small imaginary one counts as real, and any under 50 cm⁻¹ is raised to that. Every site is taken to cover 0.2 nm², to match the calculated one, to ignore its neighbours and to trap each molecule that strikes it while it's empty. Desorption follows from that by detailed balance. “At once” marks a constant over kT/h, about 10¹³ s⁻¹, where this theory fails and no spread is given. Tunnelling, other conformers and a weakly bound molecule's free gliding are left out, so the spread isn't the whole error. These are single steps on an ideal face, and not rates of growth.", "celsius": [150, 250, 350, 450], "gas_pressure_Pa": 10, "log10_collisions_with_a_site_per_second": [4.4, 4.4, 4.3, 4.3], "the_whole_molecule": {"vibrations": "calculated", "entropy_of_adsorption_J_per_mol_K_at_250_C_and_1_bar": -158, "desorption": {"log10_prefactor_per_second_at_250_C": 16.4, "arrhenius_activation_energy_eV_at_250_C": {"r²SCAN+rVV10": 0.51, "rev-vdW-DF2": 0.39, "optB88-vdW": 0.56}, "log10_rate_constant_per_second": {"r²SCAN+rVV10": [10.3, 11.5, 12.2, 12.8], "rev-vdW-DF2": [11.7, 12.6, "at once", "at once"], "optB88-vdW": [9.7, 11.0, 11.9, 12.5], "spread": [2.0, 1.6, null, null]}}, "log10_share_of_sites_taken_if_it_did_not_react": {"r²SCAN+rVV10": [-5.9, -7.1, -7.9, -8.5], "rev-vdW-DF2": [-7.3, -8.3, -8.9, -9.3], "optB88-vdW": [-5.3, -6.7, -7.5, -8.2], "spread": [2.0, 1.6, 1.4, 1.1]}}}, "notes_on_the_results": {"doubts": ["θ-TaN has the structure of WC, and isn't the usual hexagonal phase, ε. Barrier films are mostly cubic or amorphous. The full, ordered layer is an idealised ending.", "The single point of the bound molecule has a force of 0.16 eV/Å, where the run that made its structure had 0.03. That run had no spin, and the single point has moments."]}, "run_times": ["placing of the adsorbate's starts, by geometry alone: 3 s on 4 vCPUs (Intel Xeon).", "relaxations with a learned potential, and not DFT, 2 runs (122 atoms): 2 to 51 s each on one shared H100.", "anneals by molecular dynamics, and relaxations with a learned potential, and not DFT (122 atoms): 48 s on one shared H100.", "search for poses with the learned potential PET-MAD-S 1.6.0 and D3 (122 atoms): 2,192 s on 16 vCPUs (AMD EPYC).", "r²SCAN+rVV10 relaxation, with the learned potential PET-MAD choosing the steps, 8 runs (108 to 122 atoms): 164 to 1,947 s each on 16 vCPUs (AMD EPYC, Intel Xeon).", "r²SCAN+rVV10 single point, with a search for lower electronic states, 3 runs (108 to 122 atoms): 3,872 to 12,488 s each on 32 vCPUs (AMD EPYC, Intel Xeon).", "r²SCAN+rVV10 relaxation of a molecule in the DFT code, with the learned potential PET-MAD choosing the steps (14 atoms): 25 s on 8 vCPUs (AMD EPYC).", "r²SCAN+rVV10 single point of a molecule in the DFT code, with a search for lower electronic states (14 atoms): 47 s on 8 vCPUs (AMD EPYC).", "r²SCAN+rVV10 force constants by finite differences in the DFT code (122 atoms): 25,417 s on 16 vCPUs (Intel Xeon).", "r²SCAN+rVV10 force constants by finite differences in the DFT code (14 atoms): 442 s on 8 vCPUs (AMD EPYC).", "rev-vdW-DF2 single point, with a search for lower electronic states, 2 runs (108 to 122 atoms): 394 to 506 s each on 32 vCPUs (Intel Xeon).", "optB88-vdW single point, with a search for lower electronic states, 2 runs (108 to 122 atoms): 526 to 1,027 s each on 32 vCPUs (Intel Xeon).", "RPBE single point, with a search for lower electronic states, 2 runs (108 to 122 atoms): 544 to 1,017 s each on 32 vCPUs (Intel Xeon).", "rev-vdW-DF2 single point of a molecule in the DFT code, with a search for lower electronic states (14 atoms): 17 s on 8 vCPUs (AMD EPYC).", "optB88-vdW single point of a molecule in the DFT code, with a search for lower electronic states (14 atoms): 16 s on 8 vCPUs (AMD EPYC).", "RPBE single point of a molecule in the DFT code, with a search for lower electronic states (14 atoms): 9 s on 8 vCPUs (AMD EPYC)."]}